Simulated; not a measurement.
{"formula": "VFe5", "space_group": "P4/mmm", "property": "electric field gradients and quadrupole couplings", "method": {"name": "r²SCAN", "program": "dft", "known_error": "In our tests on 74 crystals, none a known magnet or with a U, 83 quadrupole couplings lay typically 10% from the measured ones, but small ones can be far off, and in four salts with nearly degenerate d orbitals Fe's Mössbauer splittings were mostly 1.6 to 3 times too large."}, "notes": ["The gradients are for atoms at rest. Vzz is the tensor's principal value of largest size. A coupling is the size of eQVzz/h, for the isotope's tabulated quadrupole moment Q (Stone, IAEA, INDC(NDS)-0833, 2021). A site's number counts its element's sites in the structure's order.", "The gradients are those of the magnetic state, whose order, uneven filling of the orbitals or slight distortion can give a site a gradient or an asymmetry that the structure's symmetry forbids. Where it makes a site's atoms differ, the largest is given. An NQR line leaves out the hyperfine field of that order, which would split it.", "The remaining notes are on the crystal's structure and ground state.", "r²SCAN puts the magnetic metals Cr, Fe and Co too low in energy beside many of their compounds, so one that has been made can seem unstable, most of all where that element is among its competing phases.", "r²SCAN can give a metal moments that are too large, or that the real one lacks, and can choose the wrong order."], "caution": "Some of these results are doubtful; see the notes after them.", "structure": {"cell": {"a": 2.906, "c": 8.483}, "sites": [["V", "1a", 0, 0, 0], ["Fe", "1d", 0.5, 0.5, 0.5], ["Fe", "2g", 0, 0, 0.3352], ["Fe", "2h", 0.5, 0.5, 0.1691]], "relaxed_in": "r²SCAN", "starting_structure": "a calculated one from the Alexandria database"}, "values": {"sites": {"V": {"Vzz_1e21_V_per_m2": 0.57, "asymmetry": 0.0, "Vzz_axis": "along c", "isotope": "51V", "quadrupole_coupling_size_MHz": 0.711, "highest_NQR_line_MHz": 0.152}, "Fe1": {"Vzz_1e21_V_per_m2": 0.57, "asymmetry": 0.0}, "Fe2": {"Vzz_1e21_V_per_m2": 0.57, "asymmetry": 0.0}, "Fe3": {"Vzz_1e21_V_per_m2": -1.53, "asymmetry": 0.0}}}, "ground_state": {"method": "r²SCAN", "program": "dft", "energy_above_hull_meV_per_atom": 25, "magnetic_order": "ferrimagnetic"}, "notes_on_the_results": {"notes": ["By Löwdin's projections, V's d orbitals hold 3.95 electrons, and dxy + dx²−y² − (dxz + dyz)/2 − dz² is +0.06, with z along the axis of Vzz. These counts move charge from anions to cations, so they compare only between sites with like neighbours, and to about 0.03 electron. A positive imbalance makes Vzz more positive, but uneven p orbitals, which aren't counted, often outweigh it.", "At Fe1, Fe2 and Fe3, a coarser mesh of k-points may change the gradient by up to a quarter, or by 0.04 × 10²¹ V/m² where it is small."]}, "run_times": {"this_property": ["r²SCAN single point with electric field gradients, 2 runs (6 atoms, spin-polarised): 35 s (2,560 k-points) and 57 s (5,488 k-points) on 16 vCPUs (AMD EPYC).", "r²SCAN single point (6 atoms, 1,152 k-points, spin-polarised): 59 s on 4 vCPUs (AMD EPYC).", "Together these used 28 vCPU-minutes."]}}